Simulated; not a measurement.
{"formula": "La3In4Ge", "space_group": "I4/mcm", "property": "surface energy and work function", "of": {"face": "(1 0 1)", "terminations": ["Ge, with In at 0.30 Å beneath it as cut", "In, with LaIn at 0.89 Å beneath it as cut"]}, "method": {"name": "r²SCAN on a slab", "program": "dft", "known_error": "In our r²SCAN tests, work functions were 0.2 eV too low on average and up to 0.7 (37 faces of 16 crystals), and five elements' mean surface energies within 21% of measurement; compounds' are untested."}, "notes": ["The surface stress is rough: in our test on one face of a metal, it went from 0.8 to 1.9 N/m with the mesh and the thickness.", "The cut breaks 15.4 La–In (3.26 to 3.50 Å), 4.6 La–Ge (3.04 to 3.24 Å) and 3.1 In–In (3.08 Å) bonds per nm², for the two new faces together.", "The slab's two sides differ, so its energy and stress are their means, and any pair of numbers is in the order of the terminations.", "The slab is bare and stoichiometric. A learned potential (PET-OMat) chose its cut and starting positions, from which r²SCAN relaxed it, with its middle held. A reconstruction may have been missed, and no other thickness was tried."], "caution": "Some of these results are doubtful; see the notes after them.", "values": {"mean_surface_energy_J_per_m2": 0.88, "work_function_eV": [3.59, 3.54], "mean_tensile_surface_stress_averaged_over_directions_N_per_m": 0.0, "outer_atoms_move_out_from_slab_middle_A": [{"Ge": -1.18}, {"In": -0.08}]}, "structure": {"cell": {"a": 8.683, "c": 12.168}, "sites": [["La", "4a", 0, 0, 0.25], ["La", "8h", 0.166, 0.666, 0], ["In", "16l", 0.1423, 0.6423, 0.3149], ["Ge", "4c", 0, 0, 0]], "relaxed_in": "r²SCAN", "starting_structure": "a calculated one from the Materials Project", "slab": {"atoms": 32, "thickness_A": 14.1, "surface_cell": {"a": 8.64, "b": 8.64, "gamma": 60.3}}}, "ground_state": {"method": "r²SCAN", "program": "dft", "energy_above_hull_meV_per_atom": 10, "magnetic_order": "none"}, "notes_on_the_results": {"notes": ["Relaxing forms new In–Ge bonds of 2.76 Å.", "It moves Ge atoms by up to 1.5 Å, so the values are of a face that has rearranged, and may no longer end as it was cut.", "Another cut of this face, which the learned potential puts about as low or lower, wasn't calculated to the end or failed a check."]}, "run_times": {"this_property": ["The learned potential PET-OMat, first guess at the structure, which DFT may not use (16 atoms): 9 s on 4 vCPUs (AMD EPYC).", "The learned potential PET-OMat, screening and relaxations of candidate slabs, 3 runs (at most 112 atoms): from 87 s (1 face) to 8.3 min (12 faces) on 16 vCPUs (AMD EPYC), summing to 12 min.", "r²SCAN relaxation in a fixed cell, 5 runs (cell with vacuum): from 52 s (32 atoms, 25 k-points, 6 steps) to 5.2 min (64 atoms, 15 k-points, 9 steps) on 16 vCPUs (AMD EPYC), summing to 12 min.", "r²SCAN single point, 9 runs: from 43 s (16 atoms, 490 k-points) to 3.2 min (64 atoms, 28 k-points, cell with vacuum) on 16 vCPUs (AMD EPYC), summing to 14 min.", "Together these used 10 vCPU-hours.", "These runs were for 5 cuts of its faces together."]}}